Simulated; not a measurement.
{"series": "Knocking atoms off bare monoclinic ZrO₂(-111), along the normal", "what_changes": "the kicked atoms", "about": "These values are gathered from the members' own records, and the series may have further members that aren't given here. A pair of members is compared in the methods that have both. The methods disagree on it if two put it in opposite orders, each by more than any stated margin, and it's otherwise too close to tell if one is within that margin. Signs are counted likewise. A percentage is null where the mean size is within the margin. Agreement between methods doesn't show that they're right.", "quantities": [{"quantity": "the least kick that takes it off, in eV", "methods_and_checks": ["Molecular dynamics in r²SCAN in VASP, on few k-points, with each threshold found to within 3%. Where surfaces are compared, each has one site, chosen for its few bonds to the host, and beside a foreign atom if any is. It needn't be the easiest site. A group's atoms all get the same velocity, and the threshold for a recoil of just one of them could be quite different. A sample was searched again in other functionals. Three thresholds in r²SCAN were checked against electron-beam damage. A threshold's largest part is the energy to free an atom, which was checked by 24 elements' cohesive energies, without zero-point or spin–orbit terms. In r²SCAN those are a mean of 0.36 eV (6%) off, and the differences between elements 0.51 eV (25%), of which 94% have the right sign. The three thresholds meet the marks that were set beforehand, and those differences miss theirs, of 20%. Neither check has a surface of this sort, so it's unchecked."], "members": [{"member": "O from atom 102, with 3 bonds to Zr", "r²SCAN": 10.2}, {"member": "O from atom 105, with 2 bonds to Zr", "note": "Its own record lists doubts.", "r²SCAN": 10.3}, {"member": "Zr from atom 96, with 6 bonds to O", "note": "ZrO₂ leaves. Its own record lists doubts.", "r²SCAN": 17.7}]}, {"quantity": "the frozen removal energy, in eV", "methods_and_checks": ["In VASP, on few k-points. The energy to take the kicked atoms far away with every atom frozen, theirs and the slab's, as single points on the r²SCAN structure. The slab and the free atoms are each neutral, and each the lowest that a few starting spins led to. The other methods start from r²SCAN's electronic states, and only rVV10 has long-range dispersion. Nothing relaxes, so it's more than a desorption energy. It can't be measured."], "members": [{"member": "O from atom 102, with 3 bonds to Zr", "r²SCAN": 9.39, "r²SCAN+rVV10": 9.47, "PBEsol": 9.72, "RPBE": 8.76, "HSE06": 9.09}, {"member": "O from atom 105, with 2 bonds to Zr", "note": "Its own record lists doubts.", "r²SCAN": 9.42, "r²SCAN+rVV10": 9.51, "PBEsol": 9.85, "RPBE": 8.94, "HSE06": 9.18}, {"member": "Zr from atom 96, with 6 bonds to O", "note": "Its own record lists doubts.", "r²SCAN": 23.54, "r²SCAN+rVV10": 23.86, "PBEsol": 24.06, "RPBE": 21.76, "HSE06": 23.94}], "agreement": {"margin": 0.1, "all methods": {"on_each_member's_sign": {"agree": 3, "disagree": 0}, "on_each_pair's_order": {"agree": 2, "disagree": 0, "too_close_to_tell": 1}}, "r²SCAN+rVV10 against r²SCAN": {"on_each_member's_sign": {"agree": 3, "disagree": 0}, "on_each_pair's_order": {"agree": 2, "disagree": 0, "too_close_to_tell": 1}, "mean_difference": 0.163, "mean_absolute_difference_as_percent_of_the_mean_size": 1.2, "mean_absolute_difference_in_changes_between_members_as_percent_of_their_mean_size": 1.7}, "PBEsol against r²SCAN": {"on_each_member's_sign": {"agree": 3, "disagree": 0}, "on_each_pair's_order": {"agree": 2, "disagree": 0, "too_close_to_tell": 1}, "mean_difference": 0.427, "mean_absolute_difference_as_percent_of_the_mean_size": 3.0, "mean_absolute_difference_in_changes_between_members_as_percent_of_their_mean_size": 1.3}, "RPBE against r²SCAN": {"on_each_member's_sign": {"agree": 3, "disagree": 0}, "on_each_pair's_order": {"agree": 2, "disagree": 0, "too_close_to_tell": 1}, "mean_difference": -0.963, "mean_absolute_difference_as_percent_of_the_mean_size": 6.8, "mean_absolute_difference_in_changes_between_members_as_percent_of_their_mean_size": 9.2}, "HSE06 against r²SCAN": {"on_each_member's_sign": {"agree": 3, "disagree": 0}, "on_each_pair's_order": {"agree": 2, "disagree": 0, "too_close_to_tell": 1}, "mean_difference": -0.0467, "mean_absolute_difference_as_percent_of_the_mean_size": 2.2, "mean_absolute_difference_in_changes_between_members_as_percent_of_their_mean_size": 4.9}}}]}